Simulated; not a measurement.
{"material": "KTaO₃/CaHfO₃ on KTaO₃(001)", "family": "junctions of perovskite oxides", "design": {"substrate": "KTaO3", "face": "001", "first": "KTaO3", "second": "CaHfO3"}, "junction": "KTaO₃/CaHfO₃ on KTaO₃(001)", "structure": "perovskite", "substrate": "KTaO₃", "face": "(001)", "method": {"program": "dft", "version": "0.2.0 for most permittivities and relaxations of superlattices", "settings": "PAW at 520 eV. Each layer is relaxed in r²SCAN as a strained bulk crystal. Its band edges are those of a dielectric-dependent hybrid, which is PBE0 with its share of exact exchange set once to the inverse of the layer's electronic permittivity in r²SCAN. r²SCAN adds the shifts from a finer k-mesh and from spin–orbit coupling. The potentials at the atoms of an r²SCAN superlattice line up the two layers, whose middles are held while the interfaces relax, and the barriers are the mean of its two interfaces'."}, "check_against_measurements": {"summary": "The barrier for holes was compared with five measured junctions (Schafranek et al., 2011; Treske et al., 2015; Baniecki et al., 2017; Kim et al., 2019; Hoffmann et al., 2026), which are too few for a verdict. Two of the five are photoemission values that their authors think 0.3 and 0.4 eV too small, and two more junctions were left out since laboratories disagree. Its mean error was 0.58 eV in a value, more than the measured values' mean size of 0.34 eV, and 0.43 eV in a change between two junctions, which beats predicting no change (0.73 eV) only through one of the five. Two barriers calculated as 1.1 eV were measured as 0.16 and 0.30 eV, and one calculated as −0.54 eV as 0.15 eV. HSE06, which hadn't been chosen beforehand, did better on the same five, with 0.37 eV in a value and 0.16 eV in a change. The barrier for electrons did worse than predicting no change, with a mean error of 1.2 eV on six junctions, whose values were derived from valence offsets and gaps, or from tunnelling fits that their authors call underestimates (Kim et al., 2017 and 2019; Cho et al., 2021). Alloys and the gaps are unchecked.", "properties": {"barrier for holes": {"bar": "missed, with too few cases, an error in a change of 0.43 eV, against a bar of 0.35 and 0.73 for predicting no change, and an error in a value of 0.58 eV, against a bar of 0.17", "least_change_taken_as_resolved": "0.75 eV"}}, "failed": {"barrier for electrons": "an error in a change of 0.83 eV, against a bar of 0.13 and 0.27 for predicting no change"}}, "warnings": "An alloy is one small ordered cell, the interfaces are undoped, and the atoms don't vibrate. Whether a layer could be grown, or would relax its strain, separate or take another structure, is untested. Each bulk layer keeps a centre of inversion, so a ferroelectric is calculated unpolarised. The superlattice's free planes can polarise. In five junctions with a titanate, barring their moves in the plane changed the r²SCAN line-up by up to 0.05 eV. Relaxed in the DFT code's r²SCAN, eleven alloys' lattice constants lay from 0.1% below to 0.8% above the interpolated ones, so an alloy's strains can be out by that much. Two B cations in equal amounts are in rock-salt order, whose gap may be far from a random alloy's. The layers share an AO plane at one interface and a BO₂ plane at the other, and the barriers are the mean of the two. Those planes leave no charge even where the cations' valences differ, so any electron gas is left out.", "definitions": "The barrier for electrons is the second layer's conduction edge less the first's, and that for holes is the first's valence edge less the second's. Of the four methods, the last is the result, and the only one that the check against measurements speaks of. The substrate only sets the lattice in the plane. Strain is positive under tension, against a lattice that in an alloy is interpolated linearly between calculated ones.", "barriers_from_the_first_layer_into_the_second_eV": {"r²SCAN": {"electrons": 2.288, "holes": 0.031}, "HSE06": {"electrons": 2.419, "holes": 0.06}, "dielectric-dependent hybrid": {"electrons": 2.542, "holes": 0.299}, "that hybrid with spin–orbit coupling": {"electrons": 2.66, "holes": 0.26}}, "calculated_alignment": "straddling (type I)", "layers": [{"material": "KTaO₃", "is_an_ordered_model_of_an_alloy": false, "strains_along_the_cell_vectors_in_the_plane_percent": [0.0, 0.0], "principal_strains_in_the_plane_percent": [0.0, 0.0], "strain_along_the_growth_percent": -0.0, "mean_bonds_A": {"Ta–O": 1.995}, "mean_B_O_B_angles_degrees": {"in the plane": 180.0, "across the plane": 180.0}, "electronic_permittivity_r2scan": 4.91, "share_of_exact_exchange": 0.204, "orbitals_of_the_edges_r2scan": {"valence": {"O 2p": 1.0}, "conduction": {"Ta 5d": 1.0}}, "gap_eV": {"r²SCAN": 2.626, "HSE06": 3.579, "dielectric-dependent hybrid": 3.922, "that hybrid with spin–orbit coupling": 3.775}, "structure_before_relaxing_A": {"symbols": ["O", "O", "O", "O", "O", "O", "O", "O", "O", "O", "O", "O", "Ta", "Ta", "Ta", "Ta", "K", "K", "K", "K"], "cell": [[5.643, 0.0, 0.0], [0.0, 5.643, 0.0], [0.0, 0.0, 7.98]], "positions": [[1.269675, 1.551825, -0.19951], [4.091175, 1.269675, 0.19951], [1.551825, 4.373325, -0.19951], [4.373325, 4.091175, 0.19951], [0.282136, 0.0, 1.995], [2.539364, 2.8215, 1.995], [1.269675, 1.551825, 4.18951], [4.091175, 1.269675, 3.79049], [1.551825, 4.373325, 4.18951], [4.373325, 4.091175, 3.79049], [-0.282136, 0.0, 5.985], [3.103636, 2.8215, 5.985], [0.0, 0.0, 0.0], [2.8215, 2.8215, 0.0], [0.0, 0.0, 3.99], [2.8215, 2.8215, 3.99], [2.8215, 0.0, 1.995], [0.0, 2.8215, 1.995], [2.8215, 0.0, 5.985], [0.0, 2.8215, 5.985]]}, "structure_after_relaxing_A": {"symbols": ["O", "O", "O", "O", "O", "O", "O", "O", "O", "O", "O", "O", "Ta", "Ta", "Ta", "Ta", "K", "K", "K", "K"], "cell": [[5.643, 0.0, 0.0], [0.0, 5.643, 0.0], [0.0, 0.0, 7.979833]], "positions": [[1.410542, 1.410984, 7.979311], [4.232042, 1.410516, 0.000522], [1.410958, 4.232484, 7.979311], [4.232458, 4.232016, 0.000522], [0.000791, -5.2e-05, 1.994958], [2.820709, 2.821448, 1.994958], [1.410542, 1.410984, 3.990439], [4.232042, 1.410516, 3.989395], [1.410958, 4.232484, 3.990439], [4.232458, 4.232016, 3.989395], [5.642209, 5.2e-05, 5.984875], [2.822291, 2.821552, 5.984875], [0.0, -0.0, 0.0], [2.8215, 2.8215, 0.0], [0.0, -0.0, 3.989917], [2.8215, 2.8215, 3.989917], [2.821659, -0.000217, 1.994958], [-0.000159, 2.821283, 1.994958], [2.821341, 0.000217, 5.984875], [0.000159, 2.821717, 5.984875]]}}, {"material": "CaHfO₃", "is_an_ordered_model_of_an_alloy": false, "strains_along_the_cell_vectors_in_the_plane_percent": [0.04, 0.04], "principal_strains_in_the_plane_percent": [0.04, 0.04], "strain_along_the_growth_percent": -0.06, "mean_bonds_A": {"Hf–O": 2.082}, "mean_B_O_B_angles_degrees": {"in the plane": 147.2, "across the plane": 145.7}, "electronic_permittivity_r2scan": 4.09, "share_of_exact_exchange": 0.245, "orbitals_of_the_edges_r2scan": {"valence": {"O 2p": 0.982, "Hf 5p": 0.007, "Hf 4f": 0.009}, "conduction": {"O 2p": 0.034, "Hf 5d": 0.966}}, "gap_eV": {"r²SCAN": 4.946, "HSE06": 6.058, "dielectric-dependent hybrid": 6.763, "that hybrid with spin–orbit coupling": 6.695}, "structure_before_relaxing_A": {"symbols": ["O", "O", "O", "O", "O", "O", "O", "O", "O", "O", "O", "O", "Hf", "Hf", "Hf", "Hf", "Ca", "Ca", "Ca", "Ca"], "cell": [[5.643, 0.0, 0.0], [0.0, 5.643, 0.0], [0.0, 0.0, 7.975304]], "positions": [[1.269675, 1.551825, -0.199397], [4.091175, 1.269675, 0.199397], [1.551825, 4.373325, -0.199397], [4.373325, 4.091175, 0.199397], [0.28213, 0.0, 1.993826], [2.53937, 2.8215, 1.993826], [1.269675, 1.551825, 4.187049], [4.091175, 1.269675, 3.788255], [1.551825, 4.373325, 4.187049], [4.373325, 4.091175, 3.788255], [-0.28213, 0.0, 5.981478], [3.10363, 2.8215, 5.981478], [0.0, 0.0, 0.0], [2.8215, 2.8215, 0.0], [0.0, 0.0, 3.987652], [2.8215, 2.8215, 3.987652], [2.8215, 0.0, 1.993826], [0.0, 2.8215, 1.993826], [2.8215, 0.0, 5.981478], [0.0, 2.8215, 5.981478]]}, "structure_after_relaxing_A": {"symbols": ["O", "O", "O", "O", "O", "O", "O", "O", "O", "O", "O", "O", "Hf", "Hf", "Hf", "Hf", "Ca", "Ca", "Ca", "Ca"], "cell": [[5.643, 0.0, 0.0], [0.0, 5.643, 0.0], [0.0, 0.0, 7.972206]], "positions": [[1.129533, 1.690237, 7.539489], [3.951033, 1.131263, 0.432716], [1.691967, 4.511737, 7.539489], [4.513467, 3.952763, 0.432716], [0.579225, 0.209389, 1.993051], [2.242275, 3.030889, 1.993051], [1.129533, 1.690237, 4.418819], [3.951033, 1.131263, 3.553387], [1.691967, 4.511737, 4.418819], [4.513467, 3.952763, 3.553387], [5.063775, -0.209389, 5.979154], [3.400725, 2.612111, 5.979154], [0.0, -0.0, -0.0], [2.8215, 2.8215, -0.0], [0.0, -0.0, 3.986103], [2.8215, 2.8215, 3.986103], [2.878984, -0.253454, 1.993051], [-0.057484, 2.568046, 1.993051], [2.764016, 0.253454, 5.979154], [0.057484, 3.074954, 5.979154]]}}], "superlattice": {"thicknesses_A": {"CaHfO₃": 21.9, "KTaO₃": 25.9}, "atoms_held": [1, 3, 6, 8, 11, 14, 17, 20, 23, 26, 29, 31, 34, 36, 39, 42, 45, 48, 51, 53, 56, 59, 63, 66, 70, 73, 76, 79, 82, 85, 89, 92, 95, 98, 102, 105, 108, 111, 115, 118], "structure_before_relaxing_A": {"symbols": ["O", "O", "O", "O", "O", "O", "O", "O", "O", "O", "O", "O", "O", "O", "O", "O", "O", "O", "O", "O", "O", "O", "O", "O", "O", "O", "O", "O", "O", "O", "O", "O", "O", "Hf", "Hf", "Hf", "Hf", "Hf", "Hf", "Hf", "Hf", "Hf", "Hf", "Hf", "Ca", "Ca", "Ca", "Ca", "Ca", "Ca", "Ca", "Ca", "Ca", "Ca", "Ca", "O", "O", "O", "O", "O", "O", "O", "O", "O", "O", "O", "O", "O", "O", "O", "O", "O", "O", "O", "O", "O", "O", "O", "O", "O", "O", "O", "O", "O", "O", "O", "O", "O", "O", "O", "O", "O", "O", "O", "Ta", "Ta", "Ta", "Ta", "Ta", "Ta", "Ta", "Ta", "Ta", "Ta", "Ta", "Ta", "Ta", "K", "K", "K", "K", "K", "K", "K", "K", "K", "K", "K", "K", "K"], "cell": [[5.643, 0.0, 0.0], [0.0, 5.643, 0.0], [0.0, 0.0, 47.858024]], "positions": [[1.129533, 1.690237, 47.425307], [1.129533, 1.690237, 7.539489], [1.129533, 1.690237, 15.511695], [3.951033, 1.131263, 8.404922], [3.951033, 1.131263, 16.377128], [1.691967, 4.511737, 47.425307], [1.691967, 4.511737, 7.539489], [1.691967, 4.511737, 15.511695], [4.513467, 3.952763, 8.404922], [4.513467, 3.952763, 16.377128], [0.579225, 0.209389, 1.993051], [0.579225, 0.209389, 9.965257], [0.579225, 0.209389, 17.937463], [2.242275, 3.030889, 1.993051], [2.242275, 3.030889, 9.965257], [2.242275, 3.030889, 17.937463], [1.129533, 1.690237, 4.418819], [1.129533, 1.690237, 12.391025], [1.129533, 1.690237, 20.363231], [3.951033, 1.131263, 3.553387], [3.951033, 1.131263, 11.525593], [3.951033, 1.131263, 19.497799], [1.691967, 4.511737, 4.418819], [1.691967, 4.511737, 12.391025], [1.691967, 4.511737, 20.363231], [4.513467, 3.952763, 3.553387], [4.513467, 3.952763, 11.525593], [4.513467, 3.952763, 19.497799], [5.063775, 5.433611, 5.979154], [5.063775, 5.433611, 13.95136], [3.400725, 2.612111, 5.979154], [3.400725, 2.612111, 13.95136], [3.400725, 2.612111, 21.923566], [-0.0, -0.0, 0.0], [-0.0, -0.0, 7.972206], [-0.0, -0.0, 15.944412], [2.8215, 2.8215, 7.972206], [2.8215, 2.8215, 15.944412], [-0.0, -0.0, 3.986103], [-0.0, -0.0, 11.958309], [-0.0, -0.0, 19.930515], [2.8215, 2.8215, 3.986103], [2.8215, 2.8215, 11.958309], [2.8215, 2.8215, 19.930515], [2.878984, 5.389546, 1.993051], [2.878984, 5.389546, 9.965257], [2.878984, 5.389546, 17.937463], [5.585516, 2.568046, 1.993051], [5.585516, 2.568046, 9.965257], [5.585516, 2.568046, 17.937463], [2.764016, 0.253454, 5.979154], [2.764016, 0.253454, 13.95136], [0.057484, 3.074954, 5.979154], [0.057484, 3.074954, 13.95136], [0.057484, 3.074954, 21.923566], [1.410542, 1.410984, 23.918003], [1.410542, 1.410984, 31.897836], [1.410542, 1.410984, 39.877669], [4.232042, 1.410516, 23.919047], [4.232042, 1.410516, 31.89888], [4.232042, 1.410516, 39.878713], [4.232042, 1.410516, 0.000522], [1.410958, 4.232484, 23.918003], [1.410958, 4.232484, 31.897836], [1.410958, 4.232484, 39.877669], [4.232458, 4.232016, 23.919047], [4.232458, 4.232016, 31.89888], [4.232458, 4.232016, 39.878713], [4.232458, 4.232016, 0.000522], [0.000791, 5.642948, 25.913483], [0.000791, 5.642948, 33.893316], [0.000791, 5.642948, 41.873149], [2.820709, 2.821448, 25.913483], [2.820709, 2.821448, 33.893316], [2.820709, 2.821448, 41.873149], [1.410542, 1.410984, 27.908964], [1.410542, 1.410984, 35.888797], [1.410542, 1.410984, 43.86863], [4.232042, 1.410516, 27.90792], [4.232042, 1.410516, 35.887753], [4.232042, 1.410516, 43.867586], [1.410958, 4.232484, 27.908964], [1.410958, 4.232484, 35.888797], [1.410958, 4.232484, 43.86863], [4.232458, 4.232016, 27.90792], [4.232458, 4.232016, 35.887753], [4.232458, 4.232016, 43.867586], [5.642209, 5.2e-05, 21.923567], [5.642209, 5.2e-05, 29.9034], [5.642209, 5.2e-05, 37.883233], [5.642209, 5.2e-05, 45.863066], [2.822291, 2.821552, 29.9034], [2.822291, 2.821552, 37.883233], [2.822291, 2.821552, 45.863066], [-0.0, -0.0, 23.918525], [-0.0, -0.0, 31.898358], [-0.0, -0.0, 39.878191], [2.8215, 2.8215, 23.918525], [2.8215, 2.8215, 31.898358], [2.8215, 2.8215, 39.878191], [2.8215, 2.8215, -0.0], [-0.0, -0.0, 27.908442], [-0.0, -0.0, 35.888275], [-0.0, -0.0, 43.868108], [2.8215, 2.8215, 27.908442], [2.8215, 2.8215, 35.888275], [2.8215, 2.8215, 43.868108], [2.821659, 5.642783, 25.913483], [2.821659, 5.642783, 33.893316], [2.821659, 5.642783, 41.873149], [5.642841, 2.821283, 25.913483], [5.642841, 2.821283, 33.893316], [5.642841, 2.821283, 41.873149], [2.821341, 0.000217, 21.923567], [2.821341, 0.000217, 29.9034], [2.821341, 0.000217, 37.883233], [2.821341, 0.000217, 45.863066], [0.000159, 2.821717, 29.9034], [0.000159, 2.821717, 37.883233], [0.000159, 2.821717, 45.863066]]}, "structure_after_relaxing_A": {"symbols": ["O", "O", "O", "O", "O", "O", "O", "O", "O", "O", "O", "O", "O", "O", "O", "O", "O", "O", "O", "O", "O", "O", "O", "O", "O", "O", "O", "O", "O", "O", "O", "O", "O", "Hf", "Hf", "Hf", "Hf", "Hf", "Hf", "Hf", "Hf", "Hf", "Hf", "Hf", "Ca", "Ca", "Ca", "Ca", "Ca", "Ca", "Ca", "Ca", "Ca", "Ca", "Ca", "O", "O", "O", "O", "O", "O", "O", "O", "O", "O", "O", "O", "O", "O", "O", "O", "O", "O", "O", "O", "O", "O", "O", "O", "O", "O", "O", "O", "O", "O", "O", "O", "O", "O", "O", "O", "O", "O", "O", "Ta", "Ta", "Ta", "Ta", "Ta", "Ta", "Ta", "Ta", "Ta", "Ta", "Ta", "Ta", "Ta", "K", "K", "K", "K", "K", "K", "K", "K", "K", "K", "K", "K", "K"], "cell": [[5.643, 0.0, 0.0], [0.0, 5.643, 0.0], [0.0, 0.0, 47.858024]], "positions": [[1.224077, 1.678627, 47.770587], [1.129533, 1.690237, 7.539489], [1.127285, 1.683453, 15.483177], [3.951033, 1.131263, 8.404922], [3.922261, 1.116679, 16.354019], [1.665746, 4.4461, 47.780731], [1.691967, 4.511737, 7.539489], [1.675556, 4.508569, 15.520333], [4.513467, 3.952763, 8.404922], [4.501457, 3.958597, 16.406933], [0.489412, 0.185818, 2.02027], [0.579225, 0.209389, 9.965257], [0.54488, 0.259929, 17.924666], [2.346577, 2.971683, 1.988578], [2.242275, 3.030889, 9.965257], [2.250356, 2.980707, 17.917772], [1.1263, 1.680723, 4.41085], [1.129533, 1.690237, 12.391025], [0.988823, 1.804057, 20.316202], [3.905157, 1.079446, 3.581088], [3.951033, 1.131263, 11.525593], [3.936661, 1.17245, 19.495016], [1.693469, 4.499924, 4.392772], [1.691967, 4.511737, 12.391025], [1.638689, 4.511292, 20.092504], [4.550631, 3.901255, 3.581383], [4.513467, 3.952763, 11.525593], [4.460856, 3.986368, 19.65412], [5.054232, 5.422497, 5.988752], [5.063775, 5.433611, 13.95136], [3.406911, 2.602785, 5.983603], [3.400725, 2.612111, 13.95136], [3.166745, 2.817237, 21.997495], [0.010883, -0.025145, 0.021787], [0.0, 0.0, 7.972206], [-0.018772, 0.015828, 15.936265], [2.8215, 2.8215, 7.972206], [2.814333, 2.818673, 15.934739], [-0.025441, -0.003885, 4.005373], [0.0, 0.0, 11.958309], [0.011323, 0.029709, 19.89044], [2.841425, 2.813939, 4.006003], [2.8215, 2.8215, 11.958309], [2.737308, 2.800051, 19.902907], [2.816083, 5.419568, 1.954214], [2.878984, 5.389546, 9.965257], [2.840118, 5.387927, 17.954471], [5.611337, 2.592552, 1.95279], [5.585516, 2.568046, 9.965257], [5.554367, 2.613727, 18.006685], [2.755746, 0.248652, 5.969317], [2.764016, 0.253454, 13.95136], [0.062049, 3.071543, 5.973748], [0.057484, 3.074954, 13.95136], [-0.069069, 3.079938, 21.905369], [1.381719, 1.440705, 23.79537], [1.410542, 1.410984, 31.897836], [1.412374, 1.418724, 39.868231], [4.241548, 1.399416, 24.008717], [4.232042, 1.410516, 31.89888], [4.231425, 1.41877, 39.880372], [4.019056, 1.30201, 0.369508], [1.394772, 4.185055, 23.803099], [1.410958, 4.232484, 31.897836], [1.412965, 4.23755, 39.867863], [4.257015, 4.206507, 24.043292], [4.232458, 4.232016, 31.89888], [4.231149, 4.237207, 39.87996], [4.367334, 4.046648, 0.379687], [0.084852, 5.634999, 25.926496], [0.000791, 5.642948, 33.893316], [0.020031, 5.653136, 41.857935], [2.774898, 2.804214, 25.923401], [2.820709, 2.821448, 33.893316], [2.801086, 2.83317, 41.872085], [1.421831, 1.409069, 27.938801], [1.410542, 1.410984, 35.888797], [1.415346, 1.431301, 43.891983], [4.244858, 1.409109, 27.895036], [4.232042, 1.410516, 35.887753], [4.2333, 1.435238, 43.818978], [1.423534, 4.230378, 27.935254], [1.410958, 4.232484, 35.888797], [1.415588, 4.245509, 43.892648], [4.241615, 4.232247, 27.893159], [4.232458, 4.232016, 35.887753], [4.226415, 4.249023, 43.819093], [5.452377, -0.150186, 22.010987], [5.639747, -0.003127, 29.906218], [5.642209, 5.2e-05, 37.883233], [5.53831, 0.011539, 45.815056], [2.838173, 2.819648, 29.906022], [2.822291, 2.821552, 37.883233], [2.939568, 2.830794, 45.88723], [-0.013062, 0.079671, 23.925658], [0.0, 0.0, 31.898358], [0.001326, 0.006463, 39.88259], [2.841386, 2.89089, 23.921094], [2.8215, 2.8215, 31.898358], [2.820236, 2.828043, 39.870585], [2.761639, 2.812279, 0.009252], [0.01091, 0.001575, 27.916388], [0.0, 0.0, 35.888275], [-0.00089, 0.031795, 43.873835], [2.82406, 2.822296, 27.915559], [2.8215, 2.8215, 35.888275], [2.835172, 2.852784, 43.849619], [2.829385, 5.656776, 25.93959], [2.821659, 5.642783, 33.893316], [2.821183, 5.658993, 41.862092], [5.655435, 2.838649, 25.946176], [5.642841, 2.821283, 33.893316], [5.647517, 2.837317, 41.861856], [2.814219, 0.083469, 21.951731], [2.827694, -0.000371, 29.910628], [2.821341, 0.000217, 37.883233], [2.819106, 0.045064, 45.810011], [0.002864, 2.821432, 29.910453], [0.000159, 2.821717, 37.883233], [-0.003061, 2.864099, 45.807703]]}}, "run_times": ["r²SCAN relaxation of a strained layer in the DFT code, 4 runs (20 atoms): 20 to 67 s each on 16 vCPUs (AMD EPYC, Intel Xeon).", "r²SCAN bands and permittivity of a strained layer in the DFT code, 2 runs (20 atoms): 50 to 122 s each on 16 vCPUs (AMD EPYC, Intel Xeon).", "r²SCAN, HSE06, dielectric-dependent hybrid and spin–orbit levels of a strained layer in the DFT code, 2 runs (20 atoms): 105 to 144 s each on 16 vCPUs (AMD EPYC).", "r²SCAN relaxation of the superlattice (120 atoms): 235 s on 16 vCPUs (AMD EPYC)."]}